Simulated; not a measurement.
{"formula": "YMg7Cu5", "space_group": "Imm2", "property": "orbital make-up of the electronic states", "method": {"name": "r²SCAN, with Löwdin's projections of the states", "program": "our DFT code", "known_error": "In our tests on 61 crystals, our DFT code and VASP agreed within 0.05 eV on a centre and 1 point on a share nine times in ten, but another choice of orbitals often changes a share by 10 to 60% of itself, and typically moves a centre by 0.1 eV, or by 0.3 for an early metal's d and 0.7 for a metal's p."}, "notes": ["Our DFT code projects the states on free atoms' orbitals, made orthogonal by Löwdin's method, and our own script averages over energy, so counts and shares are approximate.", "A shell's centre is the mean energy of the middle 80% of its filled states, over all its element's atoms, and its marks are the means around their 10% and 90% points. Its count includes its share of the bonds, so a formally empty shell has one too.", "Energies are from the Fermi level, and states are counted down to −12 eV, or −17 for Y 4d. A shell may have gaps between its marks, so its centre is a mean and needn't be a level. Weight in a distant band can pull a mark far out, and the centre too.", "Densities of states are of both spins, and are converged to about 5%, except beside narrow peaks and in dips. Those at the Fermi level are averaged over about 0.1 eV, so beside a steep edge they take in its tail.", "The d shell of Y is wide enough to take in part of the neighbours' states, so its weight in the filled states and at the Fermi level can be too high."], "caution": "Some of these results are doubtful; see the notes after them.", "values": {"filled_shells": {"Y 4d": {"electrons_per_atom": 2.7, "centre_eV": -1.65, "lower_mark_eV": -4.4, "upper_mark_eV": -0.2}, "Cu 3d": {"electrons_per_atom": 9.8, "centre_eV": -3.1, "lower_mark_eV": -3.8, "upper_mark_eV": -2.3}}, "states_at_the_fermi_level_per_eV_per_atom": 0.45, "mean_states_per_eV_per_atom_in_ranges_from_the_fermi_level": {"−1.5 to 0 eV": 0.42, "−0.3 to 0 eV": 0.44, "0 to 0.3 eV": 0.44, "0 to 1.5 eV": 0.36}, "shares_at_the_fermi_level_percent": {"Y 4d": 27, "Cu 3d": 7, "the rest": 66}, "states_at_the_fermi_level_per_eV_per_atom_of_its_element": {"Y 4d": 1.59, "Cu 3d": 0.082}}, "structure": {"cell": {"a": 5.274, "b": 9.269, "c": 9.303}, "sites": [["Y", "2a", 0, 0, 0], ["Mg", "2a", 0, 0, 0.3257], ["Mg", "2a", 0, 0, 0.6437], ["Mg", "2b", 0, 0.5, 0.249], ["Mg", "4d", 0, 0.2967, 0.4776], ["Mg", "4d", 0, 0.3434, 0.9564], ["Cu", "2b", 0, 0.5, 0.6936], ["Cu", "8e", 0.244, 0.2411, 0.2172]], "relaxed_in": "r²SCAN", "starting_structure": "a calculated one from the Alexandria database"}, "ground_state": {"method": "r²SCAN", "program": "our DFT code", "energy_above_hull_meV_per_atom": 51, "magnetic_order": "none"}, "notes_on_the_results": {"notes": ["Within 1.5 eV of the Fermi level the density of states, per eV and atom and averaged over about 0.1 eV, is highest (0.51) at +0.40 eV. Within 1.5 eV of the Fermi level it is lowest (0.24) at +0.80 eV.", "The rest of the states lies in shells that aren't named, such as most elements' outer s, or in no orbital, as between the atoms. At the Fermi level it is so large that the named shells are a poor description. Most metals' empty p shells aren't projected on, so their neighbours' counts and shares take in part of that weight."]}, "run_times": {"this_property": ["Our DFT code, r²SCAN single point with density of states (13 atoms, 8×8×8 k-mesh, 14×14×14 k-mesh for the density of states): 1.9 min on 16 vCPUs (AMD EPYC)."]}}